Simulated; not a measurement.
{"formula": "MnV2O4", "space_group": "Fd-3m", "property": "relaxed structure and ground state", "method": {"name": "revPBE", "program": "dft", "in_general": "The crystal is relaxed with density functional theory in a plane-wave PAW code, using revPBE, a GGA functional, with spin. DFT starts from a learned potential's guess (PET-MAD or PET-OMat) where that lies near the starting structure, and from the starting structure too where the guess goes far. A few collinear magnetic orders are tried wherever a moment survives, and the relaxation keeps the starting symmetry unless such an order lowers it. All this is at 0 K, for perfectly ordered crystals, without zero-point energy, spin–orbit coupling, a Hubbard U or long-range dispersion forces.", "caveats": ["The ground state's runs didn't search the filling of the open d or f shell, so a state of lower energy, perhaps with a gap, may have been missed."]}, "values": {"volume_Å3_per_atom": 11.15, "density_g_per_cm3": 4.7, "formation_energy_eV_per_atom": -1.919, "band_gap_eV": 0.0, "magnetic_order": "ferrimagnetic", "net_spin_moment_μB_per_formula_unit": 1.0, "largest_atomic_spin_moment_μB": 3.77}, "structure": {"origin_choice": 2, "cell": {"a": 8.546}, "sites": [["Mn", "8a", 0.125, 0.125, 0.125], ["V", "16d", 0.5, 0.5, 0.5], ["O", "32e", 0.2617, 0.2617, 0.2617]], "relaxed_in": "revPBE", "starting_structure": "a measured one from the Crystallography Open Database", "before_relaxation": {"space_group": "Fd-3m", "origin_choice": 2, "cell": {"a": 8.52}, "sites": [["Mn", "8a", 0.125, 0.125, 0.125], ["V", "16d", 0.5, 0.5, 0.5], ["O", "32e", 0.2633, 0.2633, 0.2633]]}}, "measured": ["Measured at an unlisted temperature: a = 8.520 Å (Comptes Rendus Hebdomadaires des Seances de l'Academie des Sciences 255, 2244, 1962; COD 9014940). The relaxed volume is 0.9% larger. In the measured cell, the relaxed fractional coordinates put every atom within 0.03 Å of its measured place."], "notes_on_the_results": {"notes": ["Relaxed MnV₂O₄: space group Fd-3m, 14 atoms in the primitive cell, 11.15 Å³ per atom, 4.70 g/cm³", "Neighbours: Mn has 4 O at 2.02 Å [MnO₄ tetrahedron]. V has 6 O at 2.04 Å [VO₆ octahedron, angles 84 to 96°]. O has 1 Mn at 2.02 Å and 3 V at 2.04 Å. The shortest V–V distance is 3.02 Å, Mn–V 3.54 Å and Mn–Mn 3.70 Å.", "Formation energy: −1.919 eV per atom, from α-Mn (space group I-43m, taken as ferrimagnetic, unlike the real metal), bcc V (space group Im-3m) and O₂ molecules.", "Magnetism: ferrimagnetic, with a net moment of 1.00 μB per formula unit (μ₀M = 0.149 T). Spins are parallel out to 3.02 Å, and opposed in all of the Mn–V pairs at 3.54 Å and in none of the Mn–Mn pairs at 3.70 Å. The moments within atomic spheres, whose radii are about 0.4 of each atom's shortest bond and so grow with it, are Mn 3.77, V −1.42, O 0.03 μB.", "This is the lowest state found from 19 collinear starts. On the structure relaxed from parallel spins, rougher runs with fewer k-points give the states these energies in meV per Mn or V atom, by the share of pairs that are opposed: this order (none of V–V at 3.04 Å, all of Mn–V at 3.56 Å and none of Mn–Mn at 3.72 Å), −83; half of V–V at 3.04 Å, 3/4 of Mn–V at 3.56 Å and none of Mn–Mn at 3.72 Å, −64; 2/3 of V–V at 3.04 Å, half of Mn–V at 3.56 Å and none of Mn–Mn at 3.72 Å, −56; parallel, 0. With each relaxed and with the full k-points, this state lies 88 meV per Mn or V atom below parallel spins. The list leaves out further states, from −55 up.", "Band gap (revPBE): none, so it is a metal. The density of states at the Fermi level, averaged over about 0.1 eV, is 0.58 per eV per atom. Its spin polarisation is 100%, in favour of the minority spin. It is a half-metal: the majority spin has a gap of 1.08 eV, with the Fermi level 0.82 eV above the gap's lower edge."]}, "run_times": {"this_calculation": ["revPBE single point, 28 runs (spin-polarised): from 4 s (14 atoms, 4×4×4 k-mesh, light settings) to 37 s (28 atoms, 64 k-points, light settings) on 4 vCPUs, summing to 4.7 min.", "revPBE single point, 2 runs (spin-polarised): 7 s (28 atoms, 64 k-points, light settings) and 18 s (14 atoms, 600 k-points) on 16 vCPUs (AMD EPYC).", "revPBE relaxation, 2 runs (14 atoms, 6×6×6 k-mesh, spin-polarised, 5 steps): 8 to 9 s each on 4 vCPUs (AMD EPYC).", "revPBE relaxation (14 atoms, 6×6×6 k-mesh, spin-polarised, 10 steps): 48 s on 16 vCPUs (Intel Xeon).", "revPBE single point with band energies (14 atoms, 8×8×8 k-mesh, bands at 68 k-points, spin-polarised): 9 s on 16 vCPUs (Intel Xeon).", "revPBE single point with band energies (14 atoms, 8×8×8 k-mesh, bands at 2 k-points, spin-polarised): 11 s on 4 vCPUs (AMD EPYC).", "Together these used 42 vCPU-minutes."]}}